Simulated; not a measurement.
{"formula": "Au3Zn2Ga2", "space_group": "C2/m", "property": "electric field gradients and quadrupole couplings", "method": {"name": "r²SCAN", "program": "dft", "known_error": "These runs use's own PAW data, which differ from the ground state's."}, "notes": ["The gradients are for atoms at rest. Vzz is the tensor's principal value of largest size. A coupling is the size of eQVzz/h, for the isotope's tabulated quadrupole moment Q (Stone, IAEA, INDC(NDS)-0833, 2021). A site's number counts its element's sites in the structure's order.", "Spin–orbit coupling is left out, which can move the gradients at and beside Au. In our tests it moved some heavy elements' by next to nothing, and Bi's in Bi₂Se₃ by over half."], "caution": "Some of these results are doubtful; see the notes after them.", "values": {"sites": {"Au1": {"Vzz_1e21_V_per_m2": 12.9, "asymmetry": 0.33, "Vzz_axis": "at 73° to its shortest bond (to Zn)", "isotope": "197Au", "quadrupole_coupling_size_MHz": 171, "highest_NQR_line_MHz": 87.1}, "Au2": {"Vzz_1e21_V_per_m2": -7.44, "asymmetry": 0.07, "Vzz_axis": "along its bonds to Ga and Zn", "isotope": "197Au", "quadrupole_coupling_size_MHz": 98.4, "highest_NQR_line_MHz": 49.3}, "Zn": {"Vzz_1e21_V_per_m2": 3.8, "asymmetry": 0.89, "isotope": "67Zn", "quadrupole_coupling_size_MHz": 11.2, "highest_NQR_line_MHz": 3.02}, "Ga": {"Vzz_1e21_V_per_m2": -3.15, "asymmetry": 0.59, "isotope": "69Ga", "quadrupole_coupling_size_MHz": 13.0, "highest_NQR_line_MHz": 6.87}}}, "structure": {"cell": {"a": 8.089, "b": 4.119, "c": 8.081, "beta": 116.28}, "sites": [["Au", "2a", 0, 0, 0], ["Au", "4i", 0.2685, 0, 0.729], ["Zn", "4i", 0.3622, 0, 0.1289], ["Ga", "4i", 0.091, 0, 0.3759]], "relaxed_in": "r²SCAN", "starting_structure": "a calculated one from the Alexandria database"}, "ground_state": {"method": "r²SCAN", "program": "dft", "energy_above_hull_meV_per_atom": 59, "magnetic_order": "none"}, "notes_on_the_results": {"notes": ["By Löwdin's projections in the DFT code, Au1's d orbitals hold 9.73 electrons, and dxy + dx²−y² − (dxz + dyz)/2 − dz² is +0.02, with z along the axis of Vzz; Au2's d orbitals hold 9.64 electrons, and dxy + dx²−y² − (dxz + dyz)/2 − dz² is +0.01, with z along the axis of Vzz. These counts move charge from anions to cations, so they compare only between sites with like neighbours, and to about 0.03 electron. A positive imbalance makes Vzz more positive, but uneven p orbitals, which aren't counted, often outweigh it.", "The gradient at Au1 and Au2 is less sure than the known error says. Those of linear gold(I) were 11 to 38% too small, and those of square-planar gold(III) up to 1.9 mm/s off, most of all where the measured one is near zero.", "At Zn and Ga, a coarser mesh of k-points may change the gradient by up to a quarter, or by 0.04 × 10²¹ V/m² where it is small.", "Where the asymmetry is near 1, Vzz's sign and axis say little."]}, "run_times": {"this_property": ["r²SCAN single point with electric field gradients (7 atoms, 3,200 k-points): 52 s on 16 vCPUs (Intel Xeon).", "r²SCAN single point with electric field gradients on a coarser k-mesh as a check (7 atoms, 1,620 k-points): 24 s on 4 vCPUs (AMD EPYC).", "r²SCAN single point (7 atoms, 720 k-points): 39 s on 4 vCPUs (AMD EPYC).", "Together these used 18 vCPU-minutes."]}}